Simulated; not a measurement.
{"formula": "HoNiSb", "space_group": "F-43m", "property": "relaxed structure and ground state", "method": {"name": "OFR2", "program": "VASP 6.6.1", "in_general": "The crystal is relaxed with density functional theory in VASP, a plane-wave PAW code, using OFR2, a meta-GGA functional that takes the density's Laplacian in place of the orbitals' kinetic energy, with spin. DFT starts from a learned potential's guess (PET-MAD or PET-OMat) where that lies near the starting structure, and from the starting structure too where the guess goes far. A few collinear magnetic orders are tried wherever a moment survives, and the relaxation keeps the starting symmetry unless such an order lowers it. All this is at 0 K, for perfectly ordered crystals, without zero-point energy, spin–orbit coupling, a Hubbard U or long-range dispersion forces. VASP gives the energies, forces and stresses, and our own optimiser moves the atoms and the cell, with the stress corrected for the finite cutoff. In our tests 14 of 17 magnets with up to four atoms gave a result, for 4 to 38 core-hours each, and most larger ones hadn't after three hours on 16 CPUs. Its stress missed its energy's slope by enough to move the volumes of elemental H, Mn and Fe by 4 to 5%, and its forces on Zr were noisy by up to 0.08 eV/Å. Two elements that it doesn't take here converged in it to energies that seem too low by over 0.1 eV per atom, and a compound could do the same.", "caveats": ["Holding 4f in the core can leave false steps in formation energy against La and Lu, which keep it in the valence. We haven't measured them in OFR2. A frozen 4f shell overstates the lanthanides' contraction. In our r²SCAN tests against measured cells, insulators' volumes were typically 2% too large with Pr or Nd and 1 to 2% too small with Dy to Tm, against 0.5% too large with Y, La or Lu.", "In our tests this functional took one or more elements, which it isn't run on, to energies that seem too low by over 0.1 eV per atom. A compound could do the same.", "Our PAW files hold the 4f electrons of Ho in the core, as those of a trivalent ion, so its 4f moments and levels are left out unless a method treats that shell by name."]}, "notes": ["Ho is calculated as trivalent, with its 4f electrons held in the core, so their moment and levels are left out.", "Holding 4f in the core can leave false steps in formation energy against La and Lu, which keep it in the valence. We haven't measured them in OFR2. A frozen 4f shell overstates the lanthanides' contraction. In our r²SCAN tests against measured cells, insulators' volumes were typically 2% too large with Pr or Nd and 1 to 2% too small with Dy to Tm, against 0.5% too large with Y, La or Lu."], "values": {"volume_Å3_per_atom": 20.38, "density_g_per_cm3": 9.38, "formation_energy_eV_per_atom": -0.986, "band_gap_eV": 0.38, "least_direct_gap_eV": 1.29, "magnetic_order_without_4f_moments": "none"}, "structure": {"cell": {"a": 6.254}, "sites": [["Ho", "4a", 0, 0, 0], ["Ni", "4c", 0.25, 0.25, 0.25], ["Sb", "4b", 0.5, 0.5, 0.5]], "relaxed_in": "OFR2", "starting_structure": "a measured one from the Crystallography Open Database", "before_relaxation": {"space_group": "F-43m", "cell": {"a": 6.29}, "sites": [["Ho", "4a", 0, 0, 0], ["Ni", "4c", 0.25, 0.25, 0.25], ["Sb", "4b", 0.5, 0.5, 0.5]]}}, "measured": ["Measured at an unlisted temperature: a = 6.290 Å (Proc. Rare Earth Res. Conf., 11th 2, 642, 1974; COD 1537832). The relaxed volume is 1.7% smaller."], "notes_on_the_results": {"notes": ["Relaxed HoNiSb: space group F-43m, 3 atoms in the primitive cell, 20.38 Å³ per atom, 9.38 g/cm³", "Neighbours: Ho has 4 Ni at 2.71 Å and 6 Sb at 3.13 Å. Ni has 4 Sb at 2.71 Å and 4 Ho at 2.71 Å. Sb has 4 Ni at 2.71 Å and 6 Ho at 3.13 Å.", "Formation energy: −0.986 eV per atom, from hcp Ho (space group P6_3/mmc), ferromagnetic fcc Ni (space group Fm-3m) and rhombohedral Sb (space group R-3m).", "Magnetism: no moments survive from a start with parallel spins. Ho's 4f moment is left out, since its 4f electrons are held in the core.", "Band gap (OFR2): 0.38 eV, indirect, from Γ to X. The least direct gap is 1.29 eV, at a point near k = (0.17, 0.06, 0). Here k is in the reciprocal axes of the conventional cell."]}, "run_times": {"this_calculation": ["The learned potential PET-OMat, first guess at the structure, which DFT may not use (3 atoms): 7 s on 4 vCPUs (Intel Xeon).", "VASP, OFR2 single point, 5 runs (3 atoms): from 49 s (5×5×5 k-mesh, light settings) to 2.5 min (5×5×5 k-mesh, spin-polarised, light settings) on 4 vCPUs (AMD EPYC), summing to 7.6 min.", "The learned potential PET-OMat, finite-difference Hessian to precondition DFT's relaxation (3 atoms): 10 s on 4 vCPUs (AMD EPYC).", "VASP, OFR2 relaxation (3 atoms, 6×6×6 k-mesh, 2 steps): 2.8 min on 4 vCPUs (AMD EPYC).", "VASP, OFR2 single point with band energies (3 atoms, 7×7×7 k-mesh, bands at 99 k-points): 3.7 min on 4 vCPUs (AMD EPYC).", "Together these used 57 vCPU-minutes."]}}